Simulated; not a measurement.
{"formula": "Sb2S3", "space_group": "Pnma", "property": "a dopant's or impurity's charge states, levels and formation energy", "of": {"defect": "interstitial Ru"}, "series": ["Guests between the atoms in Sb2S3 (Pnma)", "Ru between the atoms in different crystals"], "results": {"r²SCAN+rVV10": {"method": {"name": "r²SCAN+rVV10 supercell at one k-point, searched from several starting structures in PBEsol, with more supplied afterwards, corrected for its size, and set against HSE06's band edges, with the energies of the states that are stable or nearly so from a larger supercell of 120 atoms at four k-points", "program": "VASP 6.6.1 for the supercells and the alignment of the band edges, and our DFT code for the host's permittivities, gap in HSE06 and competing phases, with our own scripts for the search, the relaxations and the size correction", "known_error": "As it's run here, against 10 measured levels of interstitials (all in Si or Ge), this method was 0.08 eV off on average, or 7% of the gap (18% at worst), where guessing mid-gap is 27% off. Any that it didn't find in the gap (2) count as at its edge. That passed our mark. As it's run here, against 33 measured levels of 4d and 5d metals on a site (21 in Si or Ge), this method was 0.18 eV off on average, or 14% of the gap (35% at worst), and mostly too high, where guessing mid-gap is 26% off. Any that it didn't find in the gap (5) count as at its edge. That passed our mark. The tests of the method as it's run here weren't blind: the calculation, and our rules for which values count, were refined after results on those cases had been seen, though nothing was fitted to them. Formation energies were checked only for 8 interstitial 3d metals in Si, and were 0.43 eV (16%) from measured ones on average, and mostly too low.", "formation_energies": "They are VASP's, all lowered by 0.02 eV, which is our DFT code's difference from it on single points at a charge of +2, each with its own elements. That is because VASP's PAW files here are lighter."}, "values": {"host_band_gap_in_HSE06_eV": 1.83, "stable_charges": [6, 4, 3, 2, 0, -2, -4], "transition_levels": [{"charges": "+6/+4", "above_valence_band_eV": 0.18, "below_conduction_band_eV": 1.65}, {"charges": "+4/+3", "above_valence_band_eV": 0.2, "below_conduction_band_eV": 1.63}, {"charges": "+3/+2", "above_valence_band_eV": 0.52, "below_conduction_band_eV": 1.31}, {"charges": "+2/0", "above_valence_band_eV": 1.06, "below_conduction_band_eV": 0.76}, {"charges": "0/-2", "above_valence_band_eV": 1.29, "below_conduction_band_eV": 0.54}, {"charges": "-2/-4", "above_valence_band_eV": 1.48, "below_conduction_band_eV": 0.35}], "formation_energy_with_fermi_level_at_valence_band_top_eV": {"+6": -1.02, "+5": -0.7, "+4": -0.66, "+3": -0.47, "+2": 0.05, "+1": 1.28, "0": 2.18, "-1": 3.79, "-2": 4.75, "-3": 6.53, "-4": 7.7}, "formation_energy_with_fermi_level_in_mid_gap_eV": 1.88, "growth_for_these_energies": {"favours_the_defect": "most", "chemical_potentials_from_elements_at_0_K_eV": {"Ru": -1.16}, "in_equilibrium_with": ["elemental Sb", "solid RuS₂ from the Materials Project"]}, "unpaired_electrons": {"+6": 0, "+4": null, "+3": 1, "+2": 0, "0": 0, "-2": 0, "-4": 0}, "capture_of_a_carrier": {"check_of_the_relaxation_energy": {"method": "r²SCAN+rVV10 in VASP, on its own structures, corrected for each cell's size", "in_the_first_supercell_at_one_k_point_eV": 0.21, "in_120_atoms_with_four_k_points_eV": 0.19}, "charge_before": 1, "captures": "electron", "zero_phonon_line_eV": 0.93, "relaxation_energy_eV": 0.21, "mean_phonon_energy_meV": 26, "huang_rhys_factor": 8.1, "classical_barrier_to_nonradiative_capture_eV": 0.61, "emission_peak_if_radiative_eV": 0.72, "emission_width_at_300_K_eV": 0.26}}, "bader_charges": {"method": "Bader's partition of r²SCAN+rVV10's density in our DFT code, on VASP's structures and spins, in units of e. They are usually much smaller than formal charges.", "by_the_cell's_charge": {"+6": {"guest": 0.67, "nearest_neighbours": [{"element": "S", "count": 4, "mean_charge": -0.5, "in_the_perfect_crystal": -0.85}]}, "+4": {"guest": 0.71, "nearest_neighbours": [{"element": "Sb", "count": 1, "mean_charge": 1.33, "in_the_perfect_crystal": 1.28}, {"element": "S", "count": 5, "mean_charge": -0.73, "in_the_perfect_crystal": -0.86}]}, "+3": {"guest": 0.64, "nearest_neighbours": [{"element": "Sb", "count": 1, "mean_charge": 1.34, "in_the_perfect_crystal": 1.28}, {"element": "S", "count": 5, "mean_charge": -0.77, "in_the_perfect_crystal": -0.86}]}, "+2": {"guest": 0.5, "nearest_neighbours": [{"element": "Sb", "count": 1, "mean_charge": 1.32, "in_the_perfect_crystal": 1.28}, {"element": "S", "count": 5, "mean_charge": -0.79, "in_the_perfect_crystal": -0.86}]}, "0": {"guest": 0.54, "nearest_neighbours": [{"element": "Sb", "count": 1, "mean_charge": 0.93, "in_the_perfect_crystal": 1.28}, {"element": "S", "count": 5, "mean_charge": -0.78, "in_the_perfect_crystal": -0.86}]}, "−2": {"guest": 0.18, "nearest_neighbours": [{"element": "Sb", "count": 2, "mean_charge": 0.8, "in_the_perfect_crystal": 1.28}, {"element": "S", "count": 4, "mean_charge": -0.82, "in_the_perfect_crystal": -0.85}]}, "−4": {"guest": -0.19, "nearest_neighbours": [{"element": "Sb", "count": 3, "mean_charge": 0.86, "in_the_perfect_crystal": 1.28}, {"element": "S", "count": 3, "mean_charge": -0.85, "in_the_perfect_crystal": -0.84}]}}}, "second_code": {"method": "Our DFT code repeated the stable states in r²SCAN+rVV10 as single points on VASP's structures and spins, with its own PAW files and its own energies of the elements. It then searched each for a lower electronic state, with the spin free and the atoms held. The structures, the band edges, any change in a larger supercell and any hydrogen-like estimate are taken from the first calculation, so those aren't checked.", "levels_above_valence_band": {"(+6/+4)": {"VASP_eV": 0.18, "dft_eV": 0.19, "difference_as_percent_of_the_gap": 0.8}, "(+4/+3)": {"VASP_eV": 0.2, "dft_eV": 0.2, "difference_as_percent_of_the_gap": 0.3}, "(+3/+2)": {"VASP_eV": 0.52, "dft_eV": 0.54, "difference_as_percent_of_the_gap": 1.0}, "(+2/0)": {"VASP_eV": 1.06, "dft_eV": 1.07, "difference_as_percent_of_the_gap": 0.4}, "(0/−2)": {"VASP_eV": 1.29, "dft_eV": 1.3, "difference_as_percent_of_the_gap": 0.7}, "(−2/−4)": {"VASP_eV": 1.48, "dft_eV": 1.47, "difference_as_percent_of_the_gap": -0.5}}, "formation_energy_from_the_elements_in_mid_gap": {"VASP_eV": 0.74, "dft_eV": 0.73, "difference_as_percent": -2.2}, "search_by_charge": {"+6": "It found no state more than 0.05 eV lower.", "+4": "It found no state more than 0.05 eV lower.", "+3": "It found no state more than 0.05 eV lower.", "+2": "It found no state more than 0.05 eV lower.", "0": "It found no state more than 0.05 eV lower.", "−2": "It found no state more than 0.05 eV lower.", "−4": "It found no state more than 0.05 eV lower."}}, "g0w0": {"method": "Our DFT code ran G₀W₀ from r²SCAN, without spin–orbit coupling, on the host's own cell, with a k-mesh of 4×2×2, and on the defect's closed shells, with the supercell's 60 sites and one k-point. A closed shell's quasiparticle gives the level with the atoms held, and our own code corrects that for the cell's size, taking its charge as a point. VASP's energy of the relaxation that follows is added where an electron leaves, and subtracted where one arrives. A level that takes several electrons at once is the mean of its steps. These levels weren't converged in the cell's size or checked against measurements, and a d or f level can depend strongly on the functional from which G₀W₀ starts.", "host's_gap_eV": 1.91, "levels": {"(+3/+2)": {"r²SCAN+rVV10's_level_as_percent_of_HSE06's_gap": 29, "G₀W₀'s_level_above_its_valence_band_eV": 0.53, "as_percent_of_its_gap": 28, "steps": [{"from_charge": 2, "to_charge": 3, "G₀W₀'s_level_with_the_atoms_held_eV": 0.4, "r²SCAN+rVV10's_relaxation_energy_eV": 0.32, "change_in_a_larger_supercell_eV": -0.18}]}, "(+2/0)": {"r²SCAN+rVV10's_level_as_percent_of_HSE06's_gap": 58, "G₀W₀'s_level_above_its_valence_band_eV": 1.15, "as_percent_of_its_gap": 60, "steps": [{"from_charge": 2, "to_charge": 1, "G₀W₀'s_level_with_the_atoms_held_eV": 2.09, "r²SCAN+rVV10's_relaxation_energy_eV": 0.45, "change_in_a_larger_supercell_eV": -0.3, "doubt": "The guest has a host atom's site at a charge of +1 but not at +2, so this relaxation energy includes that rearrangement."}, {"from_charge": 0, "to_charge": 1, "G₀W₀'s_level_with_the_atoms_held_eV": 0.8, "r²SCAN+rVV10's_relaxation_energy_eV": 0.22, "change_in_a_larger_supercell_eV": -0.07}]}, "(0/−2)": {"r²SCAN+rVV10's_level_as_percent_of_HSE06's_gap": 70, "G₀W₀'s_level_above_its_valence_band_eV": 1.37, "as_percent_of_its_gap": 72, "steps": [{"from_charge": 0, "to_charge": -1, "G₀W₀'s_level_with_the_atoms_held_eV": 1.95, "r²SCAN+rVV10's_relaxation_energy_eV": 0.5, "change_in_a_larger_supercell_eV": 0.26, "doubt": "The guest has a host atom's site at a charge of 0 but not at −1, so this relaxation energy includes that rearrangement."}, {"from_charge": -2, "to_charge": -1, "G₀W₀'s_level_with_the_atoms_held_eV": 0.75, "r²SCAN+rVV10's_relaxation_energy_eV": 0.29, "change_in_a_larger_supercell_eV": -0.01}]}}}}, "HSE06": {"method": {"name": "HSE06 supercell at one k-point, with the atoms relaxed from where r²SCAN+rVV10 left them after a search in PBEsol, and from the structures that were supplied afterwards, and corrected for its size, with r²SCAN+rVV10's changes of energy in a larger supercell of 120 atoms at four k-points", "program": "Our DFT code, after the semilocal runs in VASP 6.6.1, with our own scripts for the search, the relaxations and the size correction", "known_error": "As it's run here, against 9 measured levels of interstitials (all in Si or Ge), this method was 0.13 eV off on average, or 12% of the gap (28% at worst), where guessing mid-gap is 26% off. Any that it didn't find in the gap (2) count as at its edge. That missed our pass mark, since it lacked over a fifth of the levels. It gave no value for 1 more. As it's run here, against 33 measured levels of 4d and 5d metals on a site (21 in Si or Ge), this method was 0.12 eV off on average, or 10% of the gap (32% at worst), and mostly too high, where guessing mid-gap is 26% off. Any that it didn't find in the gap (6) count as at its edge. That passed our mark. The tests of the method as it's run here weren't blind: the calculation, and our rules for which values count, were refined after results on those cases had been seen, though nothing was fitted to them."}, "values": {"host_band_gap_eV": 1.84, "stable_charges": [6, 3, 2, 0, -4], "further_charges_may_be_stable": true, "transition_levels": [{"charges": "+6/+3", "above_valence_band_eV": 0.16, "below_conduction_band_eV": 1.68}, {"charges": "+3/+2", "above_valence_band_eV": 0.48, "below_conduction_band_eV": 1.36}, {"charges": "+2/0", "above_valence_band_eV": 1.04, "below_conduction_band_eV": 0.8}, {"charges": "0/-4", "above_valence_band_eV": 1.43, "below_conduction_band_eV": 0.41}]}}, "DD-RSH-CAM": {"method": {"name": "DD-RSH-CAM supercell at one k-point, with the atoms relaxed from where r²SCAN+rVV10 left them after a search in PBEsol, and from the structures that were supplied afterwards, and corrected for its size, with r²SCAN+rVV10's changes of energy in a larger supercell of 120 atoms at four k-points", "program": "Our DFT code, after the semilocal runs in VASP 6.6.1, with our own scripts for the search, the relaxations and the size correction", "known_error": "As it's run here, against 9 measured levels of interstitials (all in Si or Ge), this method was 0.23 eV off on average, or 20% of the gap (54% at worst), and mostly too high, where guessing mid-gap is 26% off. Any that it didn't find in the gap (2) count as at its edge. That missed our pass mark, since it lacked over a fifth of the levels. It gave no value for 1 more. As it's run here, against 31 measured levels of 4d and 5d metals on a site (21 in Si or Ge), this method was 0.17 eV off on average, or 13% of the gap (32% at worst), and mostly too high, where guessing mid-gap is 25% off. Any that it didn't find in the gap (6) count as at its edge. That passed our mark. It gave no value for 2 more. The tests of the method as it's run here weren't blind: the calculation, and our rules for which values count, were refined after results on those cases had been seen, though nothing was fitted to them."}, "values": {"host_band_gap_eV": 1.81, "stable_charges": [6, 3, 2, 0, -3, -4], "further_charges_may_be_stable": true, "transition_levels": [{"charges": "+6/+3", "above_valence_band_eV": 0.14, "below_conduction_band_eV": 1.67}, {"charges": "+3/+2", "above_valence_band_eV": 0.47, "below_conduction_band_eV": 1.34}, {"charges": "+2/0", "above_valence_band_eV": 1.04, "below_conduction_band_eV": 0.78}, {"charges": "0/-3", "above_valence_band_eV": 1.44, "below_conduction_band_eV": 0.37}, {"charges": "-3/-4", "above_valence_band_eV": 1.51, "below_conduction_band_eV": 0.31}]}}}, "agreement": "The functionals r²SCAN+rVV10, HSE06 and DD-RSH-CAM agree that this defect can turn positive (a donor level) or negative (an acceptor level), but not on its charges: in r²SCAN+rVV10 it is stable at a charge of +6, +4, +3, +2, 0, −2 and −4; in HSE06 at +6, +3, +2, 0 and −4; in DD-RSH-CAM at +6, +3, +2, 0, −3 and −4. A level counts here however deep it is, and needn't dope the crystal. Further charges may be stable in HSE06 and DD-RSH-CAM. Of the levels that can be compared, (+3/+2) differs most: r²SCAN+rVV10, HSE06 and DD-RSH-CAM put it 28%, 26% and 26% of the way up their gaps, and differ by 2% of the gap. These results aren't independent: they share the structures that were supplied, the hybrids otherwise start from r²SCAN+rVV10's structures and spins, or from each other's, and try no other charge, and r²SCAN+rVV10 takes HSE06's band edges.", "formation_energy_from_the_elements_in_mid_gap": {"about": "The guest comes from its element at 0 K, and any atom that it replaces returns to its own, so no compound limits their chemical potentials. The Fermi level is in the middle of HSE06's gap, and each method has its own lowest charge there. The elements have r²SCAN's structures and magnetic orders in each method, but for weak moments and moves worth under 0.05 eV, and any change that r²SCAN found in a larger supercell is added in each. Unless it's noted otherwise, the r²SCAN and rev-vdW-DF2 values are VASP's, shifted by our DFT code's difference from it on single points in r²SCAN. The HSE06 value comes from the same code and supercells as its levels, with no dispersion forces. The rev-vdW-DF2 value comes from single points in VASP on r²SCAN's structures and spins, at each charge within 0.5 eV of the lowest in r²SCAN. HSE06's and rev-vdW-DF2's formation energies haven't been checked against measurements. HSE06's value rests on elemental Ru, and a hybrid is poorly suited to a metal with partly filled d bands.", "r²SCAN+rVV10": {"program": "VASP, shifted towards our DFT code", "charge": 2, "energy_eV": 0.73}, "HSE06": {"program": "our DFT code", "charge": 2, "energy_eV": 0.29, "by_charge_with_fermi_level_at_valence_band_top_eV": {"+6": -2.5, "+3": -2.02, "+2": -1.54, "0": 0.53, "−4": 6.25}}, "rev-vdW-DF2": {"program": "VASP, shifted towards our DFT code", "charge": 2, "energy_eV": 0.93}, "agreement": {"on_the_sign": "they agree", "spread_eV": 0.64, "spread_as_percent_of_the_mean_size": 98}}, "explaining_quantities": {"about": "These are for the first supercell, and the charges that came out stable, except those whose energy is only an estimate. Each functional relaxes from the last one's structure, and stops once it's predicted to gain under 8 meV more (16 in r²SCAN, after its first step), so distances may be a few hundredths of an Å off its own minimum, or still the last one's. One k-point can split bonds that should be equal, by as much as 6% for a soft centre in a narrow gap, and so a splitting of that size doesn't show a real distortion. A guest's move off its site may be false too. Orbitals are Kohn–Sham ones at the supercell's one k-point, which misses the band edges, and count from that functional's own valence-band top with no correction for the cell's charge, so they aren't transition levels. The nearest atoms needn't all be bonded.", "host_band_edges_on_r²SCAN+rVV10's_structure_with_the_mean_potentials_aligned": {"r²SCAN+rVV10": {"valence_band_top_eV": 0.0, "conduction_band_bottom_eV": 1.45}, "HSE06": {"valence_band_top_eV": -0.23, "conduction_band_bottom_eV": 1.6}}, "host_static_permittivity_in_r²SCAN_principal_values": [11.1, 76.5, 126.2], "r²SCAN+rVV10": {"moments_and_shares": "within VASP's atomic spheres", "by_charge": {"+6": {"nearest_atoms_Å": {"S": [2.18, 2.21, 2.24, 2.44], "Sb": [2.7]}, "largest_move_of_a_host_atom_Å": 1.31, "the_cell's_moment_μB": 0, "highest_filled_orbital": {"eV": -0.05, "percent_on_the_guest": 22}, "lowest_empty_orbital": {"eV": 0.92, "percent_on_the_guest": 46}}, "+4": {"is_settled": false, "nearest_atoms_Å": {"S": [2.4, 2.4, 2.43, 2.45, 2.48], "Sb": [2.52]}, "largest_move_of_a_host_atom_Å": 0.85, "the_cell's_moment_μB": 2, "moment_on_the_guest_μB": 0.95, "highest_filled_orbital": {"eV": -0.04, "percent_on_the_guest": 27}, "lowest_empty_orbital": {"eV": 0.18, "percent_on_the_guest": 40}}, "+3": {"nearest_atoms_Å": {"S": [2.44, 2.45, 2.46, 2.47, 2.49], "Sb": [2.48]}, "largest_move_of_a_host_atom_Å": 0.83, "the_cell's_moment_μB": 1, "moment_on_the_guest_μB": 0.67, "highest_filled_orbital": {"eV": 0.04, "percent_on_the_guest": 31}, "lowest_empty_orbital": {"eV": 0.52, "percent_on_the_guest": 66}}, "+2": {"nearest_atoms_Å": {"S": [2.44, 2.44, 2.46, 2.49, 2.49], "Sb": [2.44]}, "largest_move_of_a_host_atom_Å": 0.78, "the_cell's_moment_μB": 0, "highest_filled_orbital": {"eV": 0.3, "percent_on_the_guest": 62}, "lowest_empty_orbital": {"eV": 1.64, "percent_on_the_guest": 23}}, "0": {"nearest_atoms_Å": {"S": [2.36, 2.41, 2.43, 2.43, 2.44], "Sb": [2.57]}, "largest_move_of_a_host_atom_Å": 2.38, "the_cell's_moment_μB": 0, "highest_filled_orbital": {"eV": 0.68, "percent_on_the_guest": 60}, "lowest_empty_orbital": {"eV": 1.51, "percent_on_the_guest": 13}}, "-2": {"nearest_atoms_Å": {"S": [2.32, 2.42, 2.57, 2.58], "Sb": [2.57, 2.59]}, "largest_move_of_a_host_atom_Å": 0.94, "the_cell's_moment_μB": 0, "highest_filled_orbital": {"eV": 0.58, "percent_on_the_guest": 64}, "lowest_empty_orbital": {"eV": 1.76, "percent_on_the_guest": 9}}, "-4": {"nearest_atoms_Å": {"S": [2.26, 2.54, 2.58], "Sb": [2.49, 2.49, 2.63]}, "largest_move_of_a_host_atom_Å": 0.79, "the_cell's_moment_μB": 0, "highest_filled_orbital": {"eV": 0.61, "percent_on_the_guest": 40}, "lowest_empty_orbital": {"eV": 1.73, "percent_on_the_guest": 3}}}}, "HSE06": {"moments_and_shares": "Hirshfeld's and Voronoi's, in our DFT code", "by_charge": {"+6": {"nearest_atoms_Å": {"S": [2.17, 2.19, 2.23, 2.4], "Sb": [2.67]}, "largest_move_of_a_host_atom_Å": 1.3, "the_cell's_moment_μB": 0, "highest_filled_orbital": {"eV": -0.11, "percent_on_the_guest": 5}, "lowest_empty_orbital": {"eV": 1.43, "percent_on_the_guest": 32}}, "+3": {"nearest_atoms_Å": {"S": [2.42, 2.42, 2.44, 2.44, 2.47], "Sb": [2.48]}, "largest_move_of_a_host_atom_Å": 0.83, "the_cell's_moment_μB": 1, "moment_on_the_guest_μB": 0.73, "highest_filled_orbital": {"eV": -0.05, "percent_on_the_guest": 8}, "lowest_empty_orbital": {"eV": 1.18, "percent_on_the_guest": 54}}, "+2": {"nearest_atoms_Å": {"S": [2.44, 2.45, 2.48, 2.49, 2.49], "Sb": [2.46]}, "largest_move_of_a_host_atom_Å": 0.78, "the_cell's_moment_μB": 0, "highest_filled_orbital": {"eV": 0.07, "percent_on_the_guest": 34}, "lowest_empty_orbital": {"eV": 2.11, "percent_on_the_guest": 6}}, "0": {"nearest_atoms_Å": {"S": [2.34, 2.41, 2.42, 2.43, 2.43], "Sb": [2.58]}, "largest_move_of_a_host_atom_Å": 2.41, "the_cell's_moment_μB": 0, "highest_filled_orbital": {"eV": 0.49, "percent_on_the_guest": 32}, "lowest_empty_orbital": {"eV": 2.01, "percent_on_the_guest": 5}}, "-4": {"nearest_atoms_Å": {"S": [2.25, 2.51, 2.54], "Sb": [2.48, 2.48, 2.59]}, "largest_move_of_a_host_atom_Å": 0.88, "the_cell's_moment_μB": 0, "highest_filled_orbital": {"eV": 0.58, "percent_on_the_guest": 21}, "lowest_empty_orbital": {"eV": 2.11, "percent_on_the_guest": 1}}}}, "DD-RSH-CAM": {"moments_and_shares": "Hirshfeld's and Voronoi's, in our DFT code", "by_charge": {"+6": {"nearest_atoms_Å": {"S": [2.17, 2.19, 2.23, 2.4], "Sb": [2.68]}, "largest_move_of_a_host_atom_Å": 1.3, "the_cell's_moment_μB": 0, "highest_filled_orbital": {"eV": -0.13, "percent_on_the_guest": 3}, "lowest_empty_orbital": {"eV": 1.47, "percent_on_the_guest": 31}}, "+3": {"nearest_atoms_Å": {"S": [2.42, 2.43, 2.44, 2.45, 2.48], "Sb": [2.49]}, "largest_move_of_a_host_atom_Å": 0.84, "the_cell's_moment_μB": 1, "moment_on_the_guest_μB": 0.81, "highest_filled_orbital": {"eV": -0.09, "percent_on_the_guest": 5}, "lowest_empty_orbital": {"eV": 1.38, "percent_on_the_guest": 53}}, "+2": {"nearest_atoms_Å": {"S": [2.45, 2.45, 2.48, 2.5, 2.5], "Sb": [2.47]}, "largest_move_of_a_host_atom_Å": 0.79, "the_cell's_moment_μB": 0, "highest_filled_orbital": {"eV": -0.05, "percent_on_the_guest": 18}, "lowest_empty_orbital": {"eV": 2.1, "percent_on_the_guest": 4}}, "0": {"nearest_atoms_Å": {"S": [2.34, 2.42, 2.43, 2.43, 2.43], "Sb": [2.61]}, "largest_move_of_a_host_atom_Å": 2.44, "the_cell's_moment_μB": 0, "highest_filled_orbital": {"eV": 0.37, "percent_on_the_guest": 25}, "lowest_empty_orbital": {"eV": 1.98, "percent_on_the_guest": 4}}, "-3": {"nearest_atoms_Å": {"S": [2.36, 2.41, 2.41, 2.42, 2.42], "Sb": [2.55]}, "largest_move_of_a_host_atom_Å": 2.11, "the_cell's_moment_μB": 1, "moment_on_the_guest_μB": 0.0, "highest_filled_orbital": {"eV": 0.38, "percent_on_the_guest": 1}, "lowest_empty_orbital": {"eV": 1.47, "percent_on_the_guest": 0}}, "-4": {"nearest_atoms_Å": {"S": [2.24, 2.51, 2.54], "Sb": [2.48, 2.5, 2.61]}, "largest_move_of_a_host_atom_Å": 0.85, "the_cell's_moment_μB": 0, "highest_filled_orbital": {"eV": 0.56, "percent_on_the_guest": 20}, "lowest_empty_orbital": {"eV": 2.1, "percent_on_the_guest": 1}}}}}, "structure": {"host": {"relaxed_in": "r²SCAN+rVV10", "relaxed_by": "our DFT code", "cell": {"a": 11.467, "b": 3.841, "c": 11.223}, "sites": [["Sb", "4c", 0.029, 0.25, 0.1735], ["Sb", "4c", 0.3524, 0.25, 0.9652], ["S", "4c", 0.0497, 0.25, 0.6223], ["S", "4c", 0.2047, 0.25, 0.3092], ["S", "4c", 0.3759, 0.25, 0.561]], "starting_structure": "a calculated one from the Materials Project"}, "defect_in_r²SCAN+rVV10": {"supercell_vectors_Å": [[0.0, 0.0, -11.223], [0.0, -11.467, 0.0], [-11.522, 0.0, 0.0]], "the_16_nearest_atoms_from_the_guest_by_charge_Å": {"+6": [["S", -1.65, 1.41, -0.15], ["S", -0.01, -2.18, -0.37], ["S", 2.1, 0.62, 0.5], ["S", -0.12, -0.31, 2.42], ["Sb", 0.09, 0.4, -2.67], ["Sb", 2.08, -1.62, 1.97], ["Sb", -2.0, -2.01, 2.11], ["S", -1.8, 2.28, -2.1], ["S", 1.86, 2.6, -2.42], ["S", -1.86, -1.15, -3.43], ["Sb", 3.82, -0.01, -1.44], ["S", 1.93, -1.17, -3.5], ["S", -0.02, 3.41, 2.4], ["Sb", -4.04, -0.13, -1.62], ["S", -3.78, -2.33, -0.56], ["S", 3.79, -2.33, -0.57]], "+4, not settled": [["S", 1.78, 1.59, 0.3], ["S", -1.74, 1.62, 0.37], ["S", -1.64, -1.71, -0.52], ["S", -0.01, -0.99, 2.24], ["S", 1.69, -1.76, -0.48], ["Sb", -0.01, 0.62, -2.44], ["Sb", -0.01, -3.11, 0.87], ["Sb", 0.02, 2.76, 2.54], ["S", -0.01, 2.97, -2.87], ["S", 1.96, -0.05, -3.68], ["S", -1.99, -0.05, -3.67], ["Sb", -3.89, 0.64, -1.62], ["Sb", 3.9, 0.64, -1.61], ["Sb", -1.86, 3.93, -0.76], ["Sb", 1.88, 3.95, -0.75], ["S", 3.78, -0.86, 2.28]], "+3": [["S", -1.77, 1.64, 0.36], ["S", -1.67, -1.73, -0.46], ["S", 1.81, 1.63, 0.34], ["S", 1.69, -1.74, -0.46], ["Sb", -0.01, 0.64, -2.39], ["S", 0.0, -1.0, 2.28], ["Sb", -0.01, -3.12, 0.9], ["Sb", 0.03, 2.74, 2.51], ["S", 0.0, 3.0, -2.82], ["S", 1.96, -0.02, -3.65], ["S", -1.97, -0.02, -3.65], ["Sb", 3.87, 0.67, -1.57], ["Sb", -3.88, 0.65, -1.6], ["Sb", -1.86, 3.94, -0.76], ["Sb", 1.89, 3.96, -0.74], ["S", -3.8, -0.85, 2.31]], "+2": [["S", -1.83, 1.58, 0.3], ["S", 1.83, 1.59, 0.31], ["Sb", 0.0, 0.62, -2.36], ["S", 0.0, -1.06, 2.23], ["S", -1.67, -1.78, -0.47], ["S", 1.66, -1.79, -0.47], ["Sb", -0.01, -3.2, 0.81], ["Sb", 0.03, 2.67, 2.47], ["S", 0.0, 2.96, -2.83], ["S", -1.96, -0.03, -3.64], ["S", 1.95, -0.04, -3.65], ["Sb", 3.87, 0.63, -1.61], ["Sb", -3.89, 0.62, -1.62], ["Sb", -1.87, 3.9, -0.75], ["Sb", 1.88, 3.92, -0.74], ["S", 3.82, -0.88, 2.32]], "0": [["S", 0.01, 2.11, -1.04], ["S", -1.71, 0.83, 1.48], ["S", -1.71, -0.81, -1.53], ["S", 1.77, 0.85, 1.44], ["S", 1.7, -0.77, -1.57], ["Sb", 0.21, -2.12, 1.43], ["Sb", -1.87, 3.15, 0.6], ["Sb", -3.74, -0.28, -0.01], ["Sb", 3.75, -0.19, -0.05], ["Sb", 1.92, 3.19, 0.54], ["S", 2.5, -2.77, 0.72], ["Sb", 1.89, 1.14, -3.23], ["Sb", -1.91, 1.09, -3.24], ["S", -2.38, -3.08, 0.99], ["S", 0.03, -1.63, 3.84], ["S", 0.05, 3.75, 2.39]], "-2": [["S", 0.0, 1.01, 2.09], ["S", 0.0, -1.15, -2.13], ["Sb", -2.15, -1.2, 0.74], ["S", 1.66, 1.59, -1.15], ["S", -1.7, 1.56, -1.15], ["Sb", 2.18, -1.2, 0.72], ["Sb", 0.0, 1.18, -3.05], ["S", 1.8, -2.06, 3.07], ["S", -3.71, 0.71, 1.64], ["S", 3.79, 0.71, 1.58], ["S", -1.82, -2.07, 3.14], ["Sb", 0.0, -0.65, 4.2], ["S", 0.03, 4.34, 1.05], ["Sb", -1.81, 3.16, 2.68], ["S", 3.91, -1.25, -1.93], ["S", -3.89, -1.28, -2.0]], "-4": [["S", 0.01, 0.84, 2.1], ["Sb", 1.73, 1.58, -0.83], ["Sb", -1.7, 1.62, -0.85], ["S", -1.83, -1.74, -0.24], ["S", 1.89, -1.74, -0.23], ["Sb", 0.04, -1.77, -1.95], ["S", 0.04, 3.02, -2.08], ["S", 0.06, -2.87, 2.45], ["S", -1.93, 0.22, -3.37], ["S", 2.02, 0.18, -3.38], ["Sb", -1.91, -0.24, 3.53], ["Sb", 1.97, -0.24, 3.51], ["S", -3.75, 0.86, 1.72], ["S", -1.77, 3.72, 0.92], ["S", 1.83, 3.7, 0.93], ["Sb", 0.03, 3.33, 2.64]]}}}, "notes": {"on all the methods": ["Charges from +6 to −4 were calculated, in a supercell of 60 atoms whose images lie 11.2 Å apart. There, at one mean-value k-point, away from Γ, VASP relaxed 341 defect structures with PBEsol, and then, with r²SCAN+rVV10, the best at each charge that the defect held. A relaxation stops, often at its first step in the second functional, once it is predicted to gain under 4 meV more in the first or 8 meV in the second (16 after its first step), and that gain is counted. One that runs out of steps may have up to 50 meV left. The size correction (after Kumagai and Oba) uses a static permittivity of 11 to 126 by axis. Of the structures in PBEsol, 216 began from random places, at charges of +6, +5, +4, +3, +2, −1, −2, −3 and −4, and 23 of these came to no usable end. An earlier best structure at each such charge was also relaxed further in PBEsol, towards a tolerance of 0.2 meV. Where PBEsol left other forms near the best there, the lowest few were relaxed in r²SCAN+rVV10 too. Last, 15 in PBEsol began from the best structure of a nearby charge, which led to a lower state at a charge of 0. That stage, with its finds carried to nearby charges, lowered the first supercell's own state by 0.13 eV at 0. Since the first supercell's size can decide between close structures, seven more of them, at charges of +6, +5 and −4, were relaxed in r²SCAN+rVV10 in a larger one too. So were two that came of relaxing a winner's structure at a nearby charge in the first supercell, at charges of −2 and −3. For the charge −4 such a structure lies 0.21 eV (12% of HSE06's gap) below the earlier choice there, and 0.03 eV below it in the first supercell. It takes that one's place in both cells. Unless it was supplied later, a structure that was replaced didn't go on to the hybrids, in which it could be the lower. After all that, three more structures were supplied, since other runs of ours suggested a lower state or a further stable charge. At +1, 0 and −3 there were three that we had reached by relaxations, at this charge or others, from a structure that our searches by DFT had found for another guest in this crystal. Each was relaxed in r²SCAN+rVV10 in the first supercell and, if it was sound there, in the larger one, which decides. That lowered r²SCAN+rVV10's own state by 0.35 eV at +1, 0.42 eV at 0 and 0.17 eV at −3. Each form that we had reached so was also tried in PBEsol at any nearby charge where it seemed promising, and only the best were supplied.", "But for what was supplied, only its likeliest places and some random ones were calculated, so a lower one may have been missed.", "A guest that takes a host atom's site, and leaves that atom between the others, can count as this defect too, but the search often misses such forms. The values aren't compared with those of the two as separate defects, which may cost less.", "Only the nearest neighbours are listed, so longer bonds may be left out.", "Every value leaves out spin–orbit coupling, which in r²SCAN+rVV10 narrows the host's gap by 0.06 eV (4%).", "The host was relaxed with its symmetry kept. On a coarser k-mesh that both codes took, VASP's gap with the supercell's PAW files differs from our DFT code's in HSE06 by −0.042 eV (−2.3%), and in DD-RSH-CAM by −0.082 eV (−4.5%). The conduction-band bottom is set by our DFT code's gap, so depths below it from VASP's cells would change by as much against VASP's own.", "DD-RSH-CAM's share of exact exchange comes from the electronic permittivity in r²SCAN, and wasn't made self-consistent. Fitted to the screening in the random-phase approximation on r²SCAN's bands, its inverse range is 1.24 Å⁻¹.", "The search can still miss a lower structure. In 91 settled defects of a random sample, twelve further random starting structures at each charge that they held lowered the least energy at some Fermi level by over 0.1 eV in 11, in r²SCAN's first supercell. The median of those falls was 0.4 eV (17% of the gap), and the largest 1.9 eV. Counting unstable charges too, 27 of 424 states fell by over 0.1 eV. This record's search had one more round than was tested there, and how often that still misses a structure wasn't measured.", "At a charge of 0, the search's last stage replaced its earlier state, for a gain of under 0.5 eV. That earlier state could still be the lower in a larger supercell or a hybrid.", "To scale any error here, 0.1 eV is 5.5% of this crystal's gap in HSE06. The tests and other runs of ours that the methods' notes cite mostly used earlier builds of the programs."], "on r²SCAN+rVV10": ["Aligned by the mean electrostatic potential, HSE06's valence-band top lies 0.23 eV below r²SCAN+rVV10's, and its conduction-band bottom 0.15 eV above r²SCAN+rVV10's, whose gap is 1.45 eV with the supercell's settings. Unless it is said below, a deep level stays put while those edges move, so its depth changes by that edge's shift.", "With r²SCAN+rVV10, VASP also relaxed the states that are stable or nearly so in a larger supercell, of 120 atoms whose images lie 16.0 Å apart, and corrected them likewise. That changed their energies by +1.22 eV at +6, +0.92 eV at +5, +0.55 eV at +4, +0.31 eV at +3, +0.13 eV at +2, −0.17 eV at +1, −0.24 eV at 0, +0.02 eV at −1, 0.00 eV at −2, +0.31 eV at −3 and +0.35 eV at −4. In that cell they and the perfect crystal were last relaxed with four k-points in place of one, which by itself changed their energies by up to 0.04 eV. The results include those changes, while the structures and the relaxation that follows a capture are the first cell's. Any other charge takes the change of the nearest one that was repeated, or of that one's earlier structure where the larger cell chose another. Counting from the valence-band top, and with the structures that the larger cell chose, the first cell alone gave (+6/+3) at 0.49 eV; (+3/+2) at 0.71 eV; (+2/−2) at 1.21 eV; (−2/−4) at 1.30 eV. A still larger cell might move (+6/+4), (+4/+3), (+3/+2), (+2/0), (0/−2), (−2/−4) and the formation energy by up to as much again, either way.", "The level (+6/+4) takes more than one electron at once (negative U), and there the charge +5 lies 0.14 eV higher. The level (+2/0) takes more than one electron at once (negative U), and there the charge +1 lies 0.17 eV higher. The level (0/−2) takes more than one electron at once (negative U), and there the charge −1 lies 0.32 eV higher. The level (−2/−4) takes more than one electron at once (negative U), and there the charge −3 lies 0.30 eV higher.", "At a charge of +2, it has 1 Sb at 2.44 Å and 5 S at 2.44 to 2.49 Å, and one Sb atom has moved 0.8 Å away from it. At a charge of +3, with one unpaired electron and 73% of the atoms' spin on one Ru, it has 5 S at 2.44 to 2.49 Å and 1 Sb at 2.48 Å, and one Sb atom has moved 0.8 Å away from it. At a charge of +4, with two unpaired electrons and 57% of the atoms' spin on one Ru, it has 5 S at 2.40 to 2.48 Å and 1 Sb at 2.52 Å, and one Sb atom has moved 0.9 Å away from it. At a charge of 0, it has 5 S at 2.36 to 2.44 Å and 1 Sb at 2.57 Å, and one Sb atom has moved 2.4 Å away from it. At a charge of −2, it has 4 S at 2.32 to 2.58 Å and 2 Sb at 2.58 Å, and 2 Sb atoms have moved 0.9 Å away from it.", "From its element at 0 K, whatever else that would form, it costs 1.16 eV less.", "At a charge of +1 the defect can capture an electron from the conduction-band bottom, which frees 0.93 eV. The atoms then move, by 1.7 amu^½ Å in mass-weighted distance, and give 0.21 eV to phonons, so the emission peaks at 0.72 eV. Of that relaxation, 0.13 eV is the correction for the cell's size, mostly for the ions' polarisation beyond it. The motion and its forces are only those within the cell. By the forces that set off that motion, the phonons' mean energy is 26 meV, and so the Huang–Rhys factor is 8.1. That makes the band 0.18 eV wide at half its height in the cold, and 0.26 eV at 300 K. The two states' parabolas cross 0.61 eV up, which is the classical barrier to capture without light. Any error in HSE06's gap passes into these energies. This capture is at the level (+1/0), 0.90 eV above the valence-band top and 0.93 eV below the conduction-band bottom. That isn't among the levels above, since the state at a charge of +1 misses being stable by 0.17 eV where it comes nearest. In that state, with one unpaired electron and 64% of the atoms' spin on one Ru, it has 5 S at 2.36 to 2.43 Å and 1 Sb at 2.61 Å, and one Sb atom has moved 2.4 Å away from it. Stiff modes rule the phonons' mean energy, so the Huang–Rhys factor is a lower bound. This isn't the light of a transition within Ru's own d or f shells, which wasn't calculated. In our tests of an earlier version of this method in GaN, emission peaks were 0.15 to 0.9 eV too low, or 4 to 26% of its gap.", "Where Ru has a partly filled d or f shell, its levels are less sure, since r²SCAN misplaces such a shell. The spin isn't settled, since in the first supercell, with no unpaired electrons the charge of +4 lies only about 0.07 eV higher than with two. That near the valence-band top, and at so high a charge, (+6/+4) and (+4/+3) may not lie in the gap at all, given the error of the correction for the cell's size. At a charge of +6 the correction for the cell's size is 0.2 eV. It takes the charge as a point, and hasn't been tested here at so high a charge, so what rests on that state is less sure than usual.", "With the Fermi level less than 0.17 eV above the valence-band top its energy is below zero, so it would form until it had pushed the Fermi level back.", "The level (+6/+4) lies inside r²SCAN's own valence band, and would leave the gap if it moved with that edge to HSE06's. The level (+4/+3) lies inside r²SCAN's own valence band, and would leave the gap if it moved with that edge to HSE06's. Its structure at a charge of +6 and −4 isn't described here, and may differ by bonds that are broken or made.", "The chemical potentials rest on energies at 0 K in r²SCAN+rVV10, by our DFT code, of the elements, the host and any competing phases, each relaxed within its symmetry and searched for lower magnetic states in small cells. Those phases were picked from lists of known and predicted crystals by earlier calculations and learned potentials' estimates, so one may have been missed. Unmeasured cells that seem to be only the host with a little of the guest weren't counted.", "At a charge of 0 it has in effect taken one Sb's site in the first supercell, so the atom without a site is the host's."], "on HSE06": ["Our DFT code then relaxed the perfect cell and 17 of the defect's structures in HSE06, on the same lattice but without dispersion forces. The perfect cell's atoms moved by up to 0.03 Å, which gained 0.14 eV, and the defect's structures were given the same moves beforehand. The valence-band top and the gap of 1.84 eV are HSE06's by our DFT code for the crystal's own cell, whose atoms were relaxed likewise, but on a k-mesh and with its symmetry kept. That widened the gap by 0.01 eV.", "At each structure's end our DFT code searched for a lower electronic state, with the net spin free. The atoms were held in that search, so it can miss a state that is lower only once they have moved. For the states that count it found none more than 0.03 eV lower.", "Last, this hybrid relaxed the defect straight from each supplied structure. At +1, 0 and −3 that gave the state that counts, whose gain on relaxing is from there.", "With r²SCAN+rVV10, VASP also relaxed the states that are stable or nearly so in a larger supercell, of 120 atoms whose images lie 16.0 Å apart, and corrected them likewise. That changed their energies by +1.22 eV at +6, +0.92 eV at +5, +0.55 eV at +4, +0.31 eV at +3, +0.13 eV at +2, −0.17 eV at +1, −0.24 eV at 0, +0.02 eV at −1, 0.00 eV at −2, +0.31 eV at −3 and +0.35 eV at −4. In that cell they and the perfect crystal were last relaxed with four k-points in place of one, which by itself changed their energies by up to 0.04 eV. HSE06 wasn't run in that cell, and its energies at those charges are given the same changes. A still larger cell might move a level by up to as much again, either way. Any other charge takes the change of the nearest one that was repeated, or of that one's earlier structure where the larger cell chose another.", "As the Fermi level rises through the gap, the defect's charge goes from +6 to +3, then +2, then 0, then −4. (+6/+3) lies 0.16 eV above the valence-band top and 1.68 eV below the conduction-band bottom. It takes more than one electron at once (negative U), and there the charge +5 lies 0.44 eV higher and +4 lies 0.13 eV higher. (+3/+2) lies 0.48 eV above the valence-band top and 1.36 eV below the conduction-band bottom. (+2/0) lies 1.04 eV above the valence-band top and 0.80 eV below the conduction-band bottom. It takes more than one electron at once (negative U), and there the charge +1 lies 0.22 eV higher. (0/−4) lies 1.43 eV above the valence-band top and 0.41 eV below the conduction-band bottom. It takes more than one electron at once (negative U), and there the charge −1 lies 0.52 eV higher, −2 lies 0.06 eV higher and −3 lies 0.05 eV higher.", "Counting from the valence-band top, the study from r²SCAN+rVV10's energies, in HSE06's gap of 1.83 eV on r²SCAN's structure, has (+6/+4) at 0.18 eV; (+4/+3) at 0.20 eV; (+3/+2) at 0.52 eV; (+2/0) at 1.06 eV; (0/−2) at 1.29 eV; (−2/−4) at 1.47 eV.", "At a charge of +2, it has 5 S at 2.44 to 2.49 Å and 1 Sb at 2.46 Å, and one Sb atom has moved 0.8 Å away from it. At a charge of +3, with one unpaired electron and 70% of the atoms' spin on one Ru, it has 5 S at 2.42 to 2.47 Å and 1 Sb at 2.48 Å, and one Sb atom has moved 0.8 Å away from it. At a charge of 0, it has 5 S at 2.34 to 2.43 Å and 1 Sb at 2.58 Å, and one Sb atom has moved 2.4 Å away from it. At a charge of +6, it has 4 S at 2.17 to 2.40 Å, and one Sb atom has moved 1.3 Å away from it, and two S have formed a bond of 2.09 Å. At a charge of −4, it has 3 S at 2.25 to 2.54 Å and 3 Sb at 2.48 to 2.59 Å, and one Sb atom has moved 0.9 Å towards it.", "At a charge of −2 it can rearrange, but the best such structure that was found misses being stable by 0.06 eV where it comes nearest: it has 4 S at 2.30 to 2.54 Å and 2 Sb at 2.59 Å, and 2 Sb atoms have moved 0.9 to 1.0 Å away from it.", "The defect's own relaxation in HSE06 gained 0.11 eV at +6, 0.13 eV at +5, 0.11 eV at +4, 0.04 eV at +3, 0.03 eV at +2, 0.06 eV at +1, 0.06 eV at 0, 0.05 eV at −1, 0.10 eV at −2, 0.06 eV at −3 and 0.10 eV at −4.", "The following capture's numbers are only for information, and aren't settled, since one of its two states isn't counted as stable. At a charge of +1 the defect can capture an electron from the conduction-band bottom, which frees 1.02 eV. The atoms then move, by 1.9 amu^½ Å in mass-weighted distance, and give 0.24 eV to phonons, so the emission peaks at 0.78 eV. Of that relaxation, 0.14 eV is the correction for the cell's size, mostly for the ions' polarisation beyond it. The motion and its forces are only those within the cell. By the forces that set off that motion, the phonons' mean energy is 27 meV, and so the Huang–Rhys factor is 8.9. That makes the band 0.19 eV wide at half its height in the cold, and 0.28 eV at 300 K. The two states' parabolas cross 0.63 eV up, which is the classical barrier to capture without light. Any error in HSE06's gap passes into these energies. This capture is at the level (+1/0), 0.82 eV above the valence-band top and 1.02 eV below the conduction-band bottom. That isn't among the levels above, since the state at a charge of +1 misses being stable by 0.22 eV where it comes nearest. In that state, with one unpaired electron and 62% of the atoms' spin on one Ru, it has 5 S at 2.34 to 2.42 Å and 1 Sb at 2.63 Å, and one Sb atom has moved 2.4 Å away from it.", "Where Ru has a partly filled d or f shell, its levels are less sure, since its starting structures and spins come mostly from semilocal functionals, and a hybrid too can misplace such a shell. That near the valence-band top, and at so high a charge, (+6/+3) may not lie in the gap at all, given the error of the correction for the cell's size. At a charge of +6 the correction for the cell's size is −0.8 eV. It takes the charge as a point, and hasn't been tested here at so high a charge, so what rests on that state is less sure than usual.", "At a charge of 0 it has in effect taken one Sb's site in the first supercell, so the atom without a site is the host's."], "on DD-RSH-CAM": ["Our DFT code then relaxed the perfect cell and 17 of the defect's structures in DD-RSH-CAM, on the same lattice but without dispersion forces. The perfect cell's atoms moved by up to 0.03 Å, which gained 0.10 eV, and the defect's structures were given the same moves beforehand. The valence-band top and the gap of 1.81 eV are DD-RSH-CAM's by our DFT code for the crystal's own cell, whose atoms were relaxed likewise, but on a k-mesh and with its symmetry kept. That widened the gap by 0.01 eV. DD-RSH-CAM's share of exact exchange falls from 100% at short range to 9% at long range, which is the inverse of the crystal's electronic permittivity, and is half way between at 0.4 Å.", "At each structure's end our DFT code searched for a lower electronic state, with the net spin free. The atoms were held in that search, so it can miss a state that is lower only once they have moved. For the states that count it found none more than 0.03 eV lower.", "Last, this hybrid relaxed the defect straight from each supplied structure. At +1, 0 and −3 that gave the state that counts, whose gain on relaxing is from there.", "With r²SCAN+rVV10, VASP also relaxed the states that are stable or nearly so in a larger supercell, of 120 atoms whose images lie 16.0 Å apart, and corrected them likewise. That changed their energies by +1.22 eV at +6, +0.92 eV at +5, +0.55 eV at +4, +0.31 eV at +3, +0.13 eV at +2, −0.17 eV at +1, −0.24 eV at 0, +0.02 eV at −1, 0.00 eV at −2, +0.31 eV at −3 and +0.35 eV at −4. In that cell they and the perfect crystal were last relaxed with four k-points in place of one, which by itself changed their energies by up to 0.04 eV. DD-RSH-CAM wasn't run in that cell, and its energies at those charges are given the same changes. A still larger cell might move a level by up to as much again, either way. Any other charge takes the change of the nearest one that was repeated, or of that one's earlier structure where the larger cell chose another.", "As the Fermi level rises through the gap, the defect's charge goes from +6 to +3, then +2, then 0, then −3, then −4. (+6/+3) lies 0.14 eV above the valence-band top and 1.67 eV below the conduction-band bottom. It takes more than one electron at once (negative U), and there the charge +5 lies 0.37 eV higher and +4 lies 0.13 eV higher. (+3/+2) lies 0.47 eV above the valence-band top and 1.34 eV below the conduction-band bottom. (+2/0) lies 1.04 eV above the valence-band top and 0.78 eV below the conduction-band bottom. It takes more than one electron at once (negative U), and there the charge +1 lies 0.23 eV higher. (0/−3) lies 1.44 eV above the valence-band top and 0.37 eV below the conduction-band bottom. It takes more than one electron at once (negative U), and there the charge −1 lies 0.52 eV higher and −2 lies 0.09 eV higher. (−3/−4) lies 1.51 eV above the valence-band top and 0.31 eV below the conduction-band bottom.", "Counting from the valence-band top, the study from r²SCAN+rVV10's energies, in HSE06's gap of 1.8 eV, has (+6/+4) at 0.18 eV; (+4/+3) at 0.20 eV; (+3/+2) at 0.52 eV; (+2/0) at 1.06 eV; (0/−2) at 1.29 eV; (−2/−4) at 1.47 eV. That puts (+6/+4) 1.65 eV, (+4/+3) 1.63 eV, (+3/+2) 1.31 eV, (+2/0) 0.76 eV, (0/−2) 0.54 eV and (−2/−4) 0.35 eV below HSE06's conduction-band bottom.", "At a charge of +2, it has 5 S at 2.45 to 2.50 Å and 1 Sb at 2.47 Å, and one Sb atom has moved 0.8 Å away from it. At a charge of +3, with one unpaired electron and 75% of the atoms' spin on one Ru, it has 5 S at 2.42 to 2.48 Å and 1 Sb at 2.49 Å, and one Sb atom has moved 0.8 Å away from it. At a charge of 0, it has 5 S at 2.34 to 2.43 Å and 1 Sb at 2.61 Å, and one Sb atom has moved 2.4 Å away from it. At a charge of +6, it has 4 S at 2.17 to 2.40 Å, and one Sb atom has moved 1.3 Å away from it, and two S have formed a bond of 2.08 Å. At a charge of −3, with one unpaired electron and 52% of the atoms' spin on one Sb, it has 5 S at 2.36 to 2.42 Å and 1 Sb at 2.55 Å, and one Sb atom has moved 2.1 Å away from it.", "At a charge of −2 it can rearrange, but the best such structure that was found misses being stable by 0.09 eV where it comes nearest: it has 4 S at 2.31 to 2.53 Å and 2 Sb at 2.60 Å, and 2 Sb atoms have moved 0.9 to 1.0 Å away from it.", "The defect's own relaxation in DD-RSH-CAM gained 0.10 eV at +6, 0.12 eV at +5, 0.10 eV at +4, 0.04 eV at +3, 0.03 eV at +2, 0.05 eV at +1, 0.06 eV at 0, 0.05 eV at −1, 0.09 eV at −2, 0.05 eV at −3 and 0.08 eV at −4.", "The following capture's numbers are only for information, and aren't settled, since one of its two states isn't counted as stable. At a charge of +1 the defect can capture an electron from the conduction-band bottom, which frees 1.01 eV. The atoms then move, by 1.9 amu^½ Å in mass-weighted distance, and give 0.26 eV to phonons, so the emission peaks at 0.75 eV. Of that relaxation, 0.14 eV is the correction for the cell's size, mostly for the ions' polarisation beyond it. The motion and its forces are only those within the cell. By the forces that set off that motion, the phonons' mean energy is 27 meV, and so the Huang–Rhys factor is 9.6. That makes the band 0.19 eV wide at half its height in the cold, and 0.28 eV at 300 K. The two states' parabolas cross 0.55 eV up, which is the classical barrier to capture without light. Any error in DD-RSH-CAM's gap passes into these energies. This capture is at the level (+1/0), 0.81 eV above the valence-band top and 1.01 eV below the conduction-band bottom. That isn't among the levels above, since the state at a charge of +1 misses being stable by 0.23 eV where it comes nearest. In that state, with one unpaired electron and 67% of the atoms' spin on one Ru, it has 5 S at 2.34 to 2.42 Å and 1 Sb at 2.67 Å, and one Sb atom has moved 2.5 Å away from it.", "Where Ru has a partly filled d or f shell, its levels are less sure, since its starting structures and spins come mostly from semilocal functionals, and a hybrid too can misplace such a shell. That near the valence-band top, and at so high a charge, (+6/+3) may not lie in the gap at all, given the error of the correction for the cell's size. At a charge of +6 the correction for the cell's size is −0.8 eV. It takes the charge as a point, and hasn't been tested here at so high a charge, so what rests on that state is less sure than usual.", "At a charge of 0 and −3 it has in effect taken one Sb's site in the first supercell, so the atom without a site is the host's."]}, "run_times": ["HSE06 single point, with a search for lower states, in our DFT code (60 atoms): 306 s on 8 vCPUs (Intel Xeon).", "HSE06 relaxation, with a search for lower states, in our DFT code, 15 runs (60 to 61 atoms): 215 to 3,027 s each on 8 vCPUs (AMD EPYC, Intel Xeon).", "HSE06 band edges of the host in our DFT code, 2 runs (20 atoms): 41 to 46 s each on 16 vCPUs (AMD EPYC).", "HSE06 relaxation of the host's own cell in our DFT code (20 atoms): 162 s on 8 vCPUs (Intel Xeon).", "DD-RSH-CAM single point, with a search for lower states, in our DFT code (60 atoms): 331 s on 8 vCPUs (AMD EPYC).", "DD-RSH-CAM relaxation, with a search for lower states, in our DFT code, 15 runs (60 to 61 atoms): 509 to 9,767 s each on 8 vCPUs (AMD EPYC, Intel Xeon).", "DD-RSH-CAM band edges of the host in our DFT code, 2 runs (20 atoms): 74 to 147 s each on 16 vCPUs (Intel Xeon).", "DD-RSH-CAM relaxation of the host's own cell in our DFT code (20 atoms): 129 s on 8 vCPUs (AMD EPYC).", "HSE06 relaxation, with a search for lower states, in our DFT code, 3 runs (61 atoms): 17 to 25 s each on one H100.", "HSE06 single point, with a search for lower states, in our DFT code (61 atoms): 12 s on one H100.", "DD-RSH-CAM relaxation, with a search for lower states, in our DFT code, 3 runs (61 atoms): 25 to 42 s each on one H100.", "DD-RSH-CAM single point, with a search for lower states, in our DFT code (61 atoms): 12 s on one H100.", "HSE06 single point of a reference in our DFT code (2 atoms): 35 s on 8 vCPUs (AMD EPYC).", "r²SCAN+rVV10 single point, with a search for lower states, in our DFT code, 8 runs (60 to 61 atoms): 40 to 284 s each on 8 vCPUs (AMD EPYC, Intel Xeon).", "r²SCAN+rVV10 single point of a reference in our DFT code (2 atoms): 4 s on 8 vCPUs (AMD EPYC).", "G₀W₀ of the host in our DFT code (20 atoms): 51 s on 16 vCPUs (AMD EPYC).", "G₀W₀ of a doped supercell in our DFT code, 3 runs (61 atoms): 78 to 232 s each on 16 vCPUs (AMD EPYC, Intel Xeon)."]}